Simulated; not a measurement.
{"material": "amorphous Zr₈₉Ti₁₁ oxide", "nominal_atomic_percent": {"O": 66.67, "Ti": 3.67, "Zr": 29.67}, "how_its_cells_were_made": "The learned potential PET-MAD-S 1.6 cooled 6 melts of about 100 atoms (starting temperature 3400 to 4200 K) at 75 to 92 K/ps, with its pressure corrected to DFT's, to 45% of their starting temperature, and then to 300 K in a few ps. VASP, in r²SCAN+rVV10 without spin, then relaxed each glass's atoms and volume at 0 K. Springs kept the hot anions from pairing. So fast a quench leaves more disorder than a real glass has, and the composition may really crystallise or unmix.", "cell": "Number 3 of 6. One cell's values scatter about the glass's.", "atoms_in_the_cell": {"O": 66, "Ti": 4, "Zr": 29}, "structure": {"method": "A learned potential's quench, last relaxed in r²SCAN+rVV10 by our DFT code.", "cubic_cell_side_angstrom": 10.48, "positions_angstrom": {"O": [[8.57, 6.99, 8.43], [3.84, 1.92, 6.07], [0.1, 2.92, 2.96], [4.27, 10.16, 4.46], [6.69, 4.88, 1.28], [2.85, 4.39, 2.71], [2.14, 6.96, 7.61], [7.03, 2.41, 9.66], [4.28, 9.08, 6.94], [4.21, 0.76, 8.56], [1.42, 0.38, 5.26], [4.57, 6.29, 7.51], [5.06, 4.03, 6.19], [4.85, 2.3, 0.98], [0.68, 4.9, 1.47], [7.36, 10.28, 4.75], [7.74, 7.35, 1.71], [1.94, 10.47, 9.83], [1.86, 6.21, 9.79], [1.52, 1.55, 7.6], [2.29, 8.31, 5.2], [1.54, 1.35, 1.4], [1.5, 9.75, 2.95], [5.26, 4.94, 3.87], [4.37, 3.3, 9.05], [6.24, 0.53, 7.01], [3.88, 10.06, 1.67], [10.07, 4.66, 7.87], [9.46, 2.12, 7.61], [1.96, 3.2, 10.08], [10.23, 7.29, 6.47], [9.56, 10.2, 6.65], [1.97, 8.23, 0.83], [1.72, 3.08, 4.87], [7.15, 2.89, 6.93], [9.93, 6.09, 3.16], [2.75, 5.48, 5.2], [10.0, 1.15, 10.22], [9.69, 6.68, 0.11], [4.38, 7.27, 1.84], [2.21, 4.16, 7.45], [10.29, 4.76, 5.32], [8.69, 2.62, 1.44], [8.4, 2.52, 4.82], [4.18, 8.72, 9.71], [1.52, 9.46, 7.48], [4.19, 5.15, 0.17], [1.99, 6.81, 3.03], [9.29, 4.16, 10.25], [6.13, 10.23, 0.19], [8.05, 10.09, 9.08], [5.76, 2.41, 4.11], [7.74, 5.17, 3.63], [9.58, 8.37, 4.18], [7.58, 5.53, 6.34], [4.61, 7.46, 4.57], [7.2, 7.61, 4.39], [6.0, 9.12, 2.7], [3.4, 1.84, 3.3], [6.66, 8.39, 7.06], [7.34, 0.8, 2.34], [9.11, 9.57, 1.18], [0.06, 8.79, 9.44], [6.46, 7.82, 9.62], [9.77, 0.46, 3.37], [6.62, 4.82, 9.04]], "Ti": [[5.05, 8.91, 0.93], [3.31, 6.91, 6.04], [5.66, 3.92, 0.16], [8.79, 1.92, 3.13]], "Zr": [[9.01, 6.43, 4.96], [0.38, 9.04, 5.55], [3.24, 1.71, 10.22], [8.32, 3.73, 8.56], [0.69, 3.28, 6.7], [1.46, 1.39, 3.51], [0.11, 0.33, 8.39], [5.79, 9.62, 8.55], [0.77, 9.88, 1.0], [5.8, 9.01, 5.32], [7.91, 0.97, 0.26], [3.06, 8.49, 3.23], [8.43, 8.21, 10.15], [6.8, 4.01, 5.05], [2.28, 8.44, 9.19], [0.29, 2.99, 0.77], [8.11, 9.24, 3.04], [5.17, 0.89, 2.92], [1.06, 4.89, 3.68], [6.07, 6.51, 3.01], [0.04, 6.49, 8.42], [2.57, 5.94, 1.29], [5.21, 2.39, 7.45], [3.01, 0.18, 6.53], [8.06, 1.05, 6.28], [3.82, 3.55, 4.51], [6.62, 6.53, 7.89], [8.88, 5.51, 1.51], [3.29, 5.15, 8.68]]}}, "density": {"method": "The volume that VASP's r²SCAN+rVV10 gave after the learned potential's quench.", "known_error": "It was 4% from the measured density (root mean square) in 45 oxide glasses and dense films.", "g_per_cm3": 5.62}, "thermal_conductivity": {"method": "Calculated by the harmonic theory of Allen and Feldman, in r²SCAN+rVV10 without spin, by our plane-wave PAW DFT code. That relaxed the cell's atoms again at its volume, to 0.003 eV/Å, and found its force constants by perturbation theory, at 500 eV and Γ. They were interpolated to 4×4×4 wavevectors, with the long-ranged forces of the Born charges. A mode's diffusivity sums its couplings to the others by the heat flux, and we gave that sum's delta function a Gaussian's standard deviation of 1.2 meV, which is four spacings of the lower half of the modes. The modes have Bose–Einstein statistics, and the structure is frozen at every temperature. Anharmonicity, the long free paths of sound waves, any electrons' heat and a film's interfaces are left out.", "known_error": "It usually reads low, and it failed its check on films. For about 55 bulk oxide glasses at room temperature, it gave a median 0.8 of the measured value, and 0.65 to 1.1 for eight in ten. About a quarter of those were measured as diffusivities, which we multiplied by our own heat capacities. For 19 oxide and nitride films the median was 0.8 too, but that range was 0.5 to 1.6, and it predicted the changes between one laboratory's films no better than assuming none. In–Zn and In–Ga–Zn oxides read 0.45 to 0.75, and no oxide of Hf or Zr could be checked. Other temperatures are nearly unchecked, and the cold values can be much lower still, as Si₃N₄'s was at 100 K.", "at_300_k_w_per_m_k": 1.16, "along_x_y_and_z_at_300_k_w_per_m_k": [1.21, 1.11, 1.16], "by_temperature_w_per_m_k": {"100 K": 0.529, "150 K": 0.776, "200 K": 0.951, "250 K": 1.07, "300 K": 1.16, "400 K": 1.26, "500 K": 1.32, "600 K": 1.36}}, "dielectric_response": {"method": "Perturbation theory in r²SCAN+rVV10 by our DFT code, on a shifted 2×2×2 mesh, with the ions' part from the harmonic modes at Γ. One soft mode can dominate that part in a cell.", "known_error": "These weren't themselves checked against measurements. In 356 oxide cells both constants were a median 2% above those of a method in VASP, whose static constant erred by about 25% against measured oxides. That one was 1.6 to 1.8 times too high for five of nine films with much La or Zr, and only 0.4 to 0.6 of the four highest measured constants, those of Nb₂O₅, SrTa₂O₆, LaLuO₃ and a bismuth borate.", "electronic_dielectric_constant": 5.09, "static_dielectric_constant": 27.2, "mean_born_charges_e": {"O": -2.61, "Ti": 4.9, "Zr": 5.26}}, "run_times": ["r²SCAN+rVV10 relaxation, perturbation theory with a field and Allen–Feldman sums in our DFT code (99 atoms): 488 s on 16 vCPUs (AMD EPYC)."]}